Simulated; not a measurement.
{"formula": "Rb2U3RuO12", "space_group": "R-3m", "property": "band gap", "method": {"name": "HSE06, without phonons or spin–orbit coupling", "program": "dft", "known_error": "In our one test on a magnet of a 4d or 5d metal HSE06's gap was about 2 eV wider than the measured one, and in 44 magnetic insulators of 3d metals it missed by 0.7 eV on average."}, "notes": ["Whether the gap is direct is judged in the zone of the magnetic cell, which is twice as large as the crystal's primitive cell and folds its bands.", "Spin–orbit coupling, which is left out, may change this gap.", "The remaining notes are on the crystal's structure and ground state.", "The magnetic orders were compared without spin–orbit coupling, which is strong on Ru, and can change which is lowest.", "r²SCAN can choose the wrong magnetic order, or give one to a crystal that really has none."], "caution": "Some of these results are doubtful; see the notes after them.", "values": {"band_gap_eV": 1.91, "gap_type": "direct", "least_direct_gap_eV": 1.91, "band_gap_with_spin_orbit_eV": null}, "structure": {"cell": {"a": 7.865, "c": 17.961}, "sites": [["Rb", "6c", 0, 0, 0.3669], ["U", "9d", 0.5, 0, 0.5], ["Ru", "3a", 0, 0, 0], ["O", "18h", 0.1198, 0.8802, 0.9391], ["O", "18h", 0.1274, 0.8726, 0.1955]], "relaxed_in": "r²SCAN", "starting_structure": "a calculated one from the Alexandria database"}, "ground_state": {"method": "r²SCAN", "program": "dft", "energy_above_hull_meV_per_atom": 58, "band_gap_eV": 0.49, "band_gap_with_spin_orbit_eV": 0.39, "magnetic_order": "antiferromagnetic"}, "notes_on_the_results": {"notes": ["HSE06 can hold up moments and open a false gap in a compound of a 4d or 5d metal that is really a metal, as many ruthenates and molybdates are.", "HSE06 with spin–orbit coupling isn't set up here for magnets. The change that the coupling makes in r²SCAN would leave a gap of 1.81 eV, but what it does to this partly filled shell there needn't hold in HSE06.", "The remaining notes are on the crystal's structure and ground state.", "In its magnetic order, a distortion strains the crystal by up to 0.4% and shifts atoms by up to 0.07 Å, which is averaged out in the structure that is given.", "The ground state's band edges weren't searched for again with spin–orbit coupling, so its gap with that may be too wide."]}, "run_times": {"this_property": ["HSE06 single point with band energies (36 atoms, 12 k-points, bands at 9 k-points, spin-polarised): 11 min on 32 vCPUs (Intel Xeon)."]}}